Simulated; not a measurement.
{"formula": "CuPtF6", "space_group": "P-1", "property": "infrared spectrum", "method": {"name": "r²SCAN, from the harmonic vibrations at Γ and the Born charges, with those charges from Berry phases, and with the electronic permittivity in HSE06", "program": "dft", "known_error": "In our tests of r²SCAN on 200 measured infrared and Raman lines of 41 crystals, half of the frequencies were within 1.6% and nine in ten within 7%, soft ones worst, but no intensity was compared with a measurement; none of those tests was on a magnet."}, "notes": ["In our tests HSE06's electronic permittivity was 5% below the measured one in MnO, and 7 to 25% below PBEsol+U's in four oxides.", "By symmetry, the optical modes are 21Ag, seen in Raman spectra alone; and 24Au, seen in infrared spectra alone.", "The lines are at their harmonic, transverse frequencies. Stability away from Γ wasn't calculated. Intensities are areas, averaged over directions and for a mole of the formula as it's written. A relative one has the largest as 100, and is null where symmetry forbids the line. Only the main shares of the kinetic energy are given. A line with no motion named may still stretch bonds.", "The values leave out spin–orbit coupling.", "The remaining notes are on the crystal's structure and ground state.", "r²SCAN can choose the wrong magnetic order, or give one to a crystal that really has none."], "caution": "Some of these results are doubtful; see the notes after them.", "structure": {"cell": {"a": 4.939, "b": 4.906, "c": 9.615, "alpha": 75.77, "beta": 75.9, "gamma": 60.15}, "sites": [["Cu", "1a", 0, 0, 0], ["Cu", "1h", 0.5, 0.5, 0.5], ["Pt", "2i", 0.2173, 0.2725, 0.2502], ["F", "2i", 0.053, 0.357, 0.8754], ["F", "2i", 0.1521, 0.7593, 0.6253], ["F", "2i", 0.1944, 0.5432, 0.3732], ["F", "2i", 0.2517, -0.0118, 0.1264], ["F", "2i", 0.4204, 0.7032, 0.8703], ["F", "2i", 0.4905, 0.9057, 0.3727]], "relaxed_in": "r²SCAN", "starting_structure": "a measured one from the Crystallography Open Database"}, "values": {"infrared_active_lines": 24, "strongest_line_cm-1": 560, "its_intensity_km_per_mol": 535, "total_intensity_km_per_mol": 1872, "highest_polar_longitudinal_frequency_cm-1": 650, "lines": [{"frequency_cm-1": 33, "symmetry": "Ag", "relative_intensity": null, "raman_active": true, "kinetic_energy": "Pt 64%, F 36%"}, {"frequency_cm-1": 82, "symmetry": "Ag", "relative_intensity": null, "raman_active": true, "kinetic_energy": "Pt 66%, F 34%"}, {"frequency_cm-1": 107, "symmetry": "Au", "relative_intensity": 0, "raman_active": false, "kinetic_energy": "F 69%, Cu 31%"}, {"frequency_cm-1": 112, "symmetry": "Au", "relative_intensity": 0, "raman_active": false, "kinetic_energy": "F 70%, Cu 30%"}, {"frequency_cm-1": 121, "symmetry": "Ag", "relative_intensity": null, "raman_active": true, "kinetic_energy": "Pt 65%, F 35%"}, {"frequency_cm-1": 135, "symmetry": "Ag", "relative_intensity": null, "raman_active": true, "kinetic_energy": "F 98%"}, {"frequency_cm-1": 145, "symmetry": "Ag", "relative_intensity": null, "raman_active": true, "kinetic_energy": "F 94%"}, {"frequency_cm-1": 146, "symmetry": "Au", "relative_intensity": 2, "raman_active": false, "kinetic_energy": "Cu 52%, F 47%"}, {"frequency_cm-1": 156, "symmetry": "Au", "relative_intensity": 2, "raman_active": false, "kinetic_energy": "Cu 51%, F 47%"}, {"frequency_cm-1": 164, "symmetry": "Au", "relative_intensity": 2, "raman_active": false, "kinetic_energy": "F 53%, Cu 45%"}, {"frequency_cm-1": 190, "symmetry": "Au", "relative_intensity": 6, "raman_active": false, "kinetic_energy": "Cu 54%, F 38%"}, {"frequency_cm-1": 200, "symmetry": "Au", "relative_intensity": 10, "raman_active": false, "kinetic_energy": "Cu 59%, F 33%"}, {"frequency_cm-1": 202, "symmetry": "Au", "relative_intensity": 13, "raman_active": false, "kinetic_energy": "Cu 57%, F 37%"}, {"frequency_cm-1": 205, "symmetry": "Au", "relative_intensity": 0, "raman_active": false, "kinetic_energy": "F 95%"}, {"frequency_cm-1": 215, "symmetry": "Ag", "relative_intensity": null, "raman_active": true, "kinetic_energy": "F 98%"}, {"frequency_cm-1": 221, "symmetry": "Au", "relative_intensity": 0, "raman_active": false, "kinetic_energy": "F 85%"}, {"frequency_cm-1": 222, "symmetry": "Au", "relative_intensity": 0, "raman_active": false, "kinetic_energy": "F 83%"}, {"frequency_cm-1": 224, "symmetry": "Ag", "relative_intensity": null, "raman_active": true, "kinetic_energy": "F 98%"}, {"frequency_cm-1": 236, "symmetry": "Ag", "relative_intensity": null, "raman_active": true, "kinetic_energy": "F 99%"}, {"frequency_cm-1": 242, "symmetry": "Ag", "relative_intensity": null, "raman_active": true, "kinetic_energy": "F 98%"}, {"frequency_cm-1": 249, "symmetry": "Au", "relative_intensity": 0, "raman_active": false, "kinetic_energy": "F 77%, Pt 21%"}, {"frequency_cm-1": 250, "symmetry": "Ag", "relative_intensity": null, "raman_active": true, "kinetic_energy": "F 94%"}, {"frequency_cm-1": 251, "symmetry": "Ag", "relative_intensity": null, "raman_active": true, "kinetic_energy": "F 93%"}, {"frequency_cm-1": 264, "symmetry": "Ag", "relative_intensity": null, "raman_active": true, "kinetic_energy": "F 94%"}, {"frequency_cm-1": 268, "symmetry": "Au", "relative_intensity": 0, "raman_active": false, "kinetic_energy": "F 78%"}, {"frequency_cm-1": 292, "symmetry": "Au", "relative_intensity": 1, "raman_active": false, "kinetic_energy": "F 72%, Cu 22%", "motion": "stretches Cu–F"}, {"frequency_cm-1": 299, "symmetry": "Ag", "relative_intensity": null, "raman_active": true, "kinetic_energy": "F 94%"}, {"frequency_cm-1": 301, "symmetry": "Au", "relative_intensity": 1, "raman_active": false, "kinetic_energy": "F 66%, Cu 32%", "motion": "stretches Cu–F"}, {"frequency_cm-1": 330, "symmetry": "Ag", "relative_intensity": null, "raman_active": true, "kinetic_energy": "F 94%"}, {"frequency_cm-1": 337, "symmetry": "Ag", "relative_intensity": null, "raman_active": true, "kinetic_energy": "F 94%"}, {"frequency_cm-1": 364, "symmetry": "Au", "relative_intensity": 7, "raman_active": false, "kinetic_energy": "F 74%, Cu 22%", "motion": "stretches Cu–F"}, {"frequency_cm-1": 381, "symmetry": "Au", "relative_intensity": 5, "raman_active": false, "kinetic_energy": "F 69%, Cu 25%"}, {"frequency_cm-1": 394, "symmetry": "Au", "relative_intensity": 6, "raman_active": false, "kinetic_energy": "F 70%, Cu 25%"}, {"frequency_cm-1": 489, "symmetry": "Ag", "relative_intensity": null, "raman_active": true, "kinetic_energy": "F 79%, Pt 21%", "motion": "stretches Pt–F"}, {"frequency_cm-1": 543, "symmetry": "Ag", "relative_intensity": null, "raman_active": true, "kinetic_energy": "F 91%", "motion": "stretches Pt–F"}, {"frequency_cm-1": 548, "symmetry": "Ag", "relative_intensity": null, "raman_active": true, "kinetic_energy": "F 95%", "motion": "stretches Pt–F"}, {"frequency_cm-1": 558, "symmetry": "Au", "relative_intensity": 92, "raman_active": false, "kinetic_energy": "F 86%", "motion": "stretches Pt–F"}, {"frequency_cm-1": 560, "symmetry": "Au", "relative_intensity": 100, "raman_active": false, "kinetic_energy": "F 86%", "motion": "stretches Pt–F and Cu–F"}, {"frequency_cm-1": 563, "symmetry": "Au", "relative_intensity": 86, "raman_active": false, "kinetic_energy": "F 86%", "motion": "stretches Pt–F and Cu–F"}, {"frequency_cm-1": 571, "symmetry": "Ag", "relative_intensity": null, "raman_active": true, "kinetic_energy": "F 99%", "motion": "stretches Pt–F"}, {"frequency_cm-1": 581, "symmetry": "Au", "relative_intensity": 2, "raman_active": false, "kinetic_energy": "F 98%", "motion": "stretches Pt–F and Cu–F"}, {"frequency_cm-1": 592, "symmetry": "Ag", "relative_intensity": null, "raman_active": true, "kinetic_energy": "F 98%", "motion": "stretches Pt–F"}, {"frequency_cm-1": 592, "symmetry": "Au", "relative_intensity": 3, "raman_active": false, "kinetic_energy": "F 96%", "motion": "stretches Pt–F and Cu–F"}, {"frequency_cm-1": 596, "symmetry": "Au", "relative_intensity": 7, "raman_active": false, "kinetic_energy": "F 94%", "motion": "stretches Pt–F"}, {"frequency_cm-1": 627, "symmetry": "Ag", "relative_intensity": null, "raman_active": true, "kinetic_energy": "F 86%", "motion": "stretches Pt–F"}]}, "ground_state": {"method": "r²SCAN", "program": "dft", "energy_above_hull_meV_per_atom": 0, "magnetic_order": "ferromagnetic", "kind_of_order_is_decided_in_this_method": false}, "notes_on_the_results": {"notes": ["The second strongest line, at 558 cm⁻¹, is 92% as strong as the strongest, so a small error could make them change places.", "The Born charges, as means over directions and each element's atoms, are 2.53 for Cu, 3.13 for Pt and −0.94 for F.", "The remaining notes are on the crystal's structure and ground state.", "The magnetic order is undecided, since the lowest states are too close to rank with confidence.", "Without a U, the gap in r²SCAN of a compound with moments on an open d shell can be several times too narrow."]}, "run_times": {"this_property": ["r²SCAN finite-difference Γ-point phonons with their ground state (16 atoms, 140 k-points, spin-polarised): 29 min on 16 vCPUs (AMD EPYC).", "r²SCAN single point with Berry-phase polarisation, 49 runs (16 atoms, 256 k-points, spin-polarised): 95 s to 3.2 min each on 16 vCPUs, summing to 2.0 h.", "HSE06 single point (16 atoms, 60 k-points, spin-polarised): 60 s on 16 vCPUs (AMD EPYC).", "HSE06 DFPT permittivity and Born charges with their ground state (16 atoms, 60 k-points, spin-polarised): 18 min on 32 vCPUs (AMD EPYC).", "Together these used 49 vCPU-hours."]}}